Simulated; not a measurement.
{"formula": "CaPt2GaSn", "space_group": "P4/nmm", "property": "plasma frequency and Fermi velocity", "method": {"name": "r²SCAN", "program": "The DFT code and BoltzTraP2 26.3.1", "known_error": "In our tests on 28 metals, its plasma frequencies missed the measured ones by 13% in the median and were mostly too high, most of all in the magnets Fe and FeSn, at 1.7 and 2.6 times the measured."}, "notes": ["BoltzTraP2 interpolated the bands from 1632 irreducible k-points. The sums over the Fermi surface are at 300 K, without spin–orbit coupling. The plasma frequency is Drude's, unscreened. All electrons are taken to have one mean free path λ, which isn't calculated. Correlations that make electrons heavier are left out."], "values": {"plasma_frequency_eV": 4.7, "rms_fermi_velocity_1e5_m_per_s": 5.59, "resistivity_times_mean_free_path_1e-16_ohm_m2": 12.9, "lowest_plasma_frequency_eV": 2.95, "highest_plasma_frequency_eV": 5.36, "resistivity_times_mean_free_path_along_best_axis_1e-16_ohm_m2": 9.84, "resistivity_times_mean_free_path_along_worst_axis_1e-16_ohm_m2": 35.0}, "structure": {"origin_choice": 2, "cell": {"a": 4.313, "c": 11.004}, "sites": [["Ca", "2c", 0.25, 0.25, 0.2668], ["Pt", "2a", 0.75, 0.25, 0], ["Pt", "2c", 0.25, 0.25, 0.6213], ["Ga", "2b", 0.75, 0.25, 0.5], ["Sn", "2c", 0.25, 0.25, 0.8593]], "relaxed_in": "r²SCAN", "starting_structure": "a calculated one from the Open Quantum Materials Database"}, "ground_state": {"method": "r²SCAN", "program": "dft", "energy_above_hull_meV_per_atom": 56, "magnetic_order": "none"}, "notes_on_the_results": {"notes": ["The plasma frequency is 5.36 eV in the ab plane and 2.95 along c, with a root mean square of 4.70. On their own k-mesh, these sums have 0.55 states per eV and atom at the Fermi level.", "The resistivity times λ is 9.84 × 10⁻¹⁶ Ω m² in the ab plane and 35.0 along c, with a harmonic mean of 12.9."]}, "run_times": {"this_property": ["r²SCAN single point with band energies (10 atoms, 256 k-points, bands at 50 k-points): 29 s on 4 vCPUs (AMD EPYC).", "r²SCAN single point with band energies, 9 runs (10 atoms, 256 k-points): from 10 s (bands at 252 k-points) to 24 s (bands at 654 k-points) on 16 vCPUs (AMD EPYC), summing to 2.6 min.", "BoltzTraP2, band interpolation and Boltzmann transport, 5 runs (10 atoms, 9 bands): from 4 s (50 irreducible k-points) to 21 s (1,632 irreducible k-points) on 4 vCPUs (Intel Xeon), summing to 44 s.", "Together these used 47 vCPU-minutes."]}}